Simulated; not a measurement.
{"material": "AlN with Ca on 8.33% of the cation sites and Ti on 8.33% of the cation sites, as a (0001) film at +2% biaxial strain", "wanted": "its permittivity, stiffness and piezoelectric constants", "series": ["AlN with 4 X on cation sites and 4 Ti on cation sites, in a cell of 48 formula units, as a film at +2% strain: the element X changes", "AlN with 4 Ca on cation sites and 4 Ti on cation sites, in a cell of 48 formula units, as a film: the strain changes", "AlN with 4 Ca on cation sites and 4 X on cation sites, in a cell of 48 formula units, as a film at +2% strain: the element X changes", "AlN with n Ca on cation sites and n Ti on cation sites, in a cell of 48 formula units, as a film at +2% strain: the number n changes"], "method": "Plane-wave PAW DFT in our DFT code, at 0 K, in a neutral periodic cell of 48 formula units, Al40Ca4Ti4N48, with a smooth cutoff centred at 570 eV (510 in HSE06). Structures were searched with the learned potential PET-MAD, and relaxed on the forces of r²SCAN+rVV10. The cations are in one fixed quasi-random arrangement. The film is a bulk cell with no surfaces, whose plane is held at this strain from the same composition's stress-free wurtzite phase (positive is tensile). Its height is free. Values in r²SCAN, PBEsol and LDA are each relaxed again in that functional, on its own lattice. Gaps are between the last filled and the first empty level on four k-points that include Γ, after a search for lower electronic states, and HSE06's are on the r²SCAN+rVV10 structures. Optical permittivities and Born charges are by perturbation theory, on k-points that our DFT code refines. The ions' harmonic response, the stiffness and the Berry phases are by finite differences on the k-point (¼, ¼, ¼).", "definitions": "Permittivities are relative and at fixed strain, stiffnesses are at fixed field, and piezoelectric constants are the proper ones. All are those of one domain, with no part from moving walls, hopping defects or a change of phase. Axis 3 is c, from a cation to the anion that it bonds along c, and the tensors are averaged about it. d33f = e33/C33 and e31f = e31 − e33·C13/C33 are a clamped film's, kt² = e33²/(e33² + ε₀·ε33·C33), and the sound speed is the longitudinal one at open circuit. Stiffnesses are the slopes of the stress in the strained state, and C13 is that of σ3. The effective polar frequency is that at which one vibration with all the Born charges' strength would give the ions' part of the permittivity. The shifts are means along axis 3, for a field or a strain along it, and linearity is tested only there. Coordinations are Hoppe's effective ones.", "known_errors": ["Mean errors of r²SCAN+rVV10 against measurements at room temperature, with marks that were set beforehand: undoped wurtzites' stiffness, 5% on 15 values (mark 10%); undoped wurtzites' piezoelectric constants, 17% on 6 values (mark 20%); undoped wurtzites' static permittivity, 8% on 5 values (mark 15%); AlScN's stiffness, 5% on 14 values (mark 10%) and 8% on 6 changes with doping (mark 50%); AlScN's piezoelectric constants e, 10% on 11 values (mark 20%) and 22% on 2 changes with doping (mark 50%); AlScN's piezoelectric constants d, 13% on 7 values (mark 30%); d33 in wurtzite alloys other than AlScN, 57% on 4 values (mark 30%), which misses; their gain in d33, 37% on 6 changes with doping (mark 50%); AlN alloys' coupling, 36% on 7 values (mark 30%) and 65% on 2 changes with doping (mark 50%), which misses; AlN alloys' sound speed, 6% on 5 values (mark 7%) and 20% on 3 changes with doping (mark 50%); AlN alloys' static permittivity, 19% on 8 values (mark 20%); wurtzites' optical permittivity, 12% on 11 values (mark 10%) and 37% on 5 changes with doping (mark 50%), which misses.", "For AlN and its alloys alone, the sizes were off by these amounts: static permittivity −35 to +15% (9 values); constants e −13 to +24% (14 values); constants d −22 to +28% (9 values); coupling −4 to +94% (7 values); stiffness −16 to +14% (19 values); optical permittivity −6 to −3% (3 values).", "Most alloys' measured values are films' or resonators', and laboratories differ by up to about half, so that error may not all be the method's. Strained films, GaN's piezoelectric constants and hosts other than AlN, GaN and ZnO weren't checked against measurements.", "Against denser k-meshes, in three alloys, the semilocal permittivities, stiffnesses and e33 moved by 0.2% at most, and the shears' e by under 2%.", "In 8 polar cells VASP, along our DFT code's patterns of shifts, differed on average by 12.6% in the ions' part of ε33, 1.2% in e33 and 0.3% in C33.", "In 12 nitride alloys, the standard deviation between two or three quasi-random arrangements was 0 to 8% in e33, 1 to 12% in d33f and 0 to 5% in ε33."], "phases": {"wurtzite": {"static_permittivity_33": {"r²SCAN+rVV10": 11.89, "r²SCAN": 11.92, "PBEsol": 12.9, "LDA": 12.61}, "static_permittivity_11": {"r²SCAN+rVV10": 9.39, "r²SCAN": 9.44, "PBEsol": 9.99, "LDA": 9.76}, "optical_permittivity_33": {"r²SCAN+rVV10": 5.03, "r²SCAN": 5.01, "PBEsol": 5.54, "LDA": 5.45}, "optical_permittivity_11": {"r²SCAN+rVV10": 4.77, "r²SCAN": 4.75, "PBEsol": 5.2, "LDA": 5.13}, "e33_C_per_m2": {"r²SCAN+rVV10": 2.18, "r²SCAN": 2.11, "PBEsol": 2.34, "LDA": 2.43}, "e31_C_per_m2": {"r²SCAN+rVV10": -0.45, "r²SCAN": -0.42, "PBEsol": -0.5, "LDA": -0.55}, "e15_C_per_m2": {"r²SCAN+rVV10": -0.18, "r²SCAN": -0.17, "PBEsol": -0.2, "LDA": -0.22}, "d33f_pm_per_V": {"r²SCAN+rVV10": 8.79, "r²SCAN": 8.48, "PBEsol": 10.57, "LDA": 10.65}, "e31f_C_per_m2": {"r²SCAN+rVV10": -1.45, "r²SCAN": -1.36, "PBEsol": -1.7, "LDA": -1.82}, "thickness_coupling_kt2_percent": {"r²SCAN+rVV10": 15.4, "r²SCAN": 14.5, "PBEsol": 17.8, "LDA": 18.8}, "C33_GPa": {"r²SCAN+rVV10": 248, "r²SCAN": 249, "PBEsol": 221, "LDA": 229}, "C11_GPa": {"r²SCAN+rVV10": 312, "r²SCAN": 310, "PBEsol": 292, "LDA": 307}, "C12_GPa": {"r²SCAN+rVV10": 119, "r²SCAN": 115, "PBEsol": 117, "LDA": 125}, "C13_GPa": {"r²SCAN+rVV10": 114, "r²SCAN": 111, "PBEsol": 113, "LDA": 120}, "C44_GPa": {"r²SCAN+rVV10": 112, "r²SCAN": 112, "PBEsol": 104, "LDA": 108}, "sound_speed_along_c_km_per_s": {"r²SCAN+rVV10": 9.51, "r²SCAN": 9.51, "PBEsol": 9.13, "LDA": 9.23}, "gap_eV": {"r²SCAN+rVV10": 1.97, "r²SCAN": 1.97, "PBEsol": 1.72, "LDA": 1.69, "HSE06": 2.95}, "lattice_constants_A": {"r²SCAN+rVV10": [3.244, 4.936], "r²SCAN": [3.248, 4.946], "PBEsol": [3.251, 4.929], "LDA": [3.225, 4.884]}, "what_explains_them_in_r²SCAN+rVV10": {"c_over_a": 1.522, "mean_u": 0.3928, "least_and_most_buckling_of_a_column_A": [0.26, 0.61], "volume_per_cation_site_A3": 22.49, "density_g_per_cm3": 3.236, "by_element": {"Al": {"coordination": 3.9, "bond_A": 1.912, "bader_charge_e": 2.49, "born_charge_11_33_e": [2.6, 2.76], "shift_against_N_pm_per_MV_per_cm": 0.27, "shift_against_N_pm_per_percent_of_strain": 1.13}, "Ca": {"coordination": 4.1, "bond_A": 2.265, "bader_charge_e": 1.44, "born_charge_11_33_e": [2.13, 2.39], "shift_against_N_pm_per_MV_per_cm": 0.3, "shift_against_N_pm_per_percent_of_strain": 2.27}, "Ti": {"coordination": 4.0, "bond_A": 1.952, "bader_charge_e": 2.05, "born_charge_11_33_e": [3.45, 3.96], "shift_against_N_pm_per_MV_per_cm": 0.4, "shift_against_N_pm_per_percent_of_strain": 1.73}, "N": {"coordination": 3.7, "bond_A": 1.921, "bader_charge_e": -2.37, "born_charge_11_33_e": [-2.63, -2.83]}}, "mean_stress_in_the_plane_GPa": 7.1, "effective_polar_frequency_11_33_per_cm": [595, 525], "ions'_part_of_the_permittivity_33": {"linear": 6.86, "between fields of ±1 MV/cm": 6.86}, "with_the_ions_clamped": {"e33_C_per_m2": -0.39, "C33_GPa": 390}, "ions'_part_of_e33_C_per_m2": {"linear": 2.56, "between strains of ±0.5%": 2.56}}}}, "changes": {"from": "AlN with Ca on 8.33% of the cation sites and Ti on 8.33% of the cation sites, as a (0001) film at 0% biaxial strain", "the wurtzite phase's static permittivity along c": {"r²SCAN+rVV10": 0.58, "r²SCAN": 0.55, "PBEsol": 0.72, "LDA": 0.73, "methods_agree_on_the_sign": "yes"}, "the wurtzite phase's e33, in C/m²": {"r²SCAN+rVV10": 0.51, "r²SCAN": 0.49, "PBEsol": 0.56, "LDA": 0.56, "methods_agree_on_the_sign": "yes"}, "the wurtzite phase's d33 with its plane clamped, in pm/V": {"r²SCAN+rVV10": 3.17, "r²SCAN": 3.03, "PBEsol": 4.0, "LDA": 4.06, "methods_agree_on_the_sign": "yes"}, "the wurtzite phase's thickness coupling kt², in %": {"r²SCAN+rVV10": 6.8, "r²SCAN": 6.4, "PBEsol": 8.0, "LDA": 8.3, "methods_agree_on_the_sign": "yes"}, "the wurtzite phase's C33, in GPa": {"r²SCAN+rVV10": -50, "r²SCAN": -49, "PBEsol": -51, "LDA": -54, "methods_agree_on_the_sign": "yes"}}, "r²SCAN+rVV10_structure_of_the_wurtzite_phase": {"cell_A": [[9.731, 0.0, 0.0], [0.0, 11.236, 0.0], [0.0, 0.0, 9.872]], "fractional_positions": {"Al": "0.0009 0.9985 0.0005; 0.1650 0.2475 0.9969; 0.0014 0.1642 0.2501; 0.1589 0.4081 0.2517; 0.9970 0.9989 0.5024; 0.1630 0.2518 0.5022; 0.9973 0.1666 0.7499; 0.1599 0.4098 0.7486; 0.0044 0.5011 0.9961; 0.1614 0.7522 0.0053; 0.9992 0.6668 0.2557; 0.1595 0.9208 0.2502; 0.9969 0.5012 0.5059; 0.1531 0.7551 0.5021; 0.9977 0.6688 0.7508; 0.1598 0.9188 0.7568; 0.3304 0.9957 0.9978; 0.5009 0.2554 0.0051; 0.3312 0.1721 0.2455; 0.5026 0.4090 0.2505; 0.4996 0.2465 0.4973; 0.3332 0.1577 0.7554; 0.3294 0.4951 0.0170; 0.4987 0.7476 0.0041; 0.5072 0.9244 0.2554; 0.5107 0.7541 0.5004; 0.4983 0.9139 0.7527; 0.8326 0.2551 0.9941; 0.6668 0.1627 0.2558; 0.6717 0.9976 0.5061; 0.8348 0.2466 0.5011; 0.6659 0.1683 0.7452; 0.8378 0.4197 0.7523; 0.6661 0.5010 0.9994; 0.8416 0.7493 0.9977; 0.8342 0.9229 0.2569; 0.6750 0.5018 0.5022; 0.8378 0.7530 0.5041; 0.6772 0.6718 0.7505; 0.8420 0.9145 0.7500", "Ca": "0.3312 0.0054 0.4923; 0.5025 0.4092 0.7432; 0.3317 0.6681 0.7523; 0.6684 0.0038 0.9821", "Ti": "0.3289 0.6693 0.2362; 0.3266 0.4945 0.4817; 0.8371 0.4142 0.2445; 0.6721 0.6698 0.2461", "N": "0.9967 0.0032 0.1932; 0.1608 0.2494 0.1887; 0.9992 0.1659 0.4433; 0.1478 0.4142 0.4400; 0.9995 0.0055 0.6946; 0.1640 0.2457 0.6972; 0.9966 0.1672 0.9441; 0.1686 0.4157 0.9455; 0.0033 0.5020 0.1924; 0.1582 0.7520 0.1995; 0.9952 0.6617 0.4453; 0.1389 0.9070 0.4344; 0.0013 0.4996 0.6982; 0.1414 0.7630 0.6903; 0.0038 0.6629 0.9466; 0.1636 0.9152 0.9539; 0.3328 0.0009 0.2018; 0.5046 0.2468 0.1977; 0.3285 0.2008 0.4299; 0.5133 0.4173 0.4475; 0.3276 0.9939 0.7209; 0.4952 0.2186 0.6813; 0.3345 0.1682 0.9514; 0.4956 0.4236 0.9771; 0.3285 0.4918 0.2173; 0.5041 0.7540 0.2007; 0.3322 0.6735 0.4411; 0.5248 0.9077 0.4411; 0.3057 0.4855 0.6620; 0.5270 0.7571 0.6867; 0.3292 0.6612 0.9940; 0.4766 0.8987 0.9428; 0.6715 0.0021 0.2108; 0.8339 0.2487 0.1937; 0.6706 0.1664 0.4475; 0.8358 0.4148 0.4387; 0.6730 0.9994 0.7060; 0.8352 0.2549 0.6925; 0.6650 0.2010 0.9320; 0.8368 0.4223 0.9502; 0.6675 0.4994 0.1980; 0.8391 0.7528 0.1961; 0.6743 0.6648 0.4376; 0.8351 0.9159 0.4500; 0.6942 0.5139 0.6888; 0.8376 0.7509 0.6946; 0.6690 0.6670 0.9524; 0.8609 0.9022 0.9374"}}, "run_times": ["one phase's search with PET-MAD, and its r²SCAN+rVV10 relaxations in our DFT code, 2 runs (96 atoms): 167 to 256 s each on 8 vCPUs (AMD EPYC).", "one phase's r²SCAN+rVV10 relaxations in our DFT code as a clamped film, with starts and steps from PET-MAD (96 atoms): 226 s on 8 vCPUs (Intel Xeon).", "r²SCAN+rVV10 relaxations and responses to fields and strains, for 1 phase, in our DFT code (96 atoms): 514 s on 16 vCPUs (AMD EPYC).", "the phases relaxed again in r²SCAN, in our DFT code, with steps from PET-MAD (96 atoms): 173 s on 8 vCPUs (Intel Xeon).", "r²SCAN relaxations and responses to fields and strains, for 1 phase, in our DFT code (96 atoms): 38 s on one H100.", "the phases relaxed again in PBEsol, in our DFT code, with steps from PET-MAD (96 atoms): 60 s on 8 vCPUs (Intel Xeon).", "PBEsol relaxations and responses to fields and strains, for 1 phase, in our DFT code (96 atoms): 37 s on one H100.", "the phases relaxed again in LDA, in our DFT code, with steps from PET-MAD (96 atoms): 65 s on 8 vCPUs (Intel Xeon).", "LDA relaxations and responses to fields and strains, for 1 phase, in our DFT code (96 atoms): 29 s on one H100.", "HSE06 single points in our DFT code, with a search for lower electronic states (96 atoms): 11 s on one H100."]}